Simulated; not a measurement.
{"formula": "SnO", "space_group": "P4/nmm", "property": "phonon-limited electrical resistivity", "method": {"name": "An attempt at harmonic phonons and their coupling to the electrons by linear response in PBEsol, with spin–orbit coupling, and then at the Boltzmann equation, whose result our own script scales to the converged plasma energy", "program": "dft", "known_error": "In our tests on 16 heavy metals it gave 0.6 to 1.3 times the measured resistivities, and typically 0.85 times. Those runs had passed the checks that this one failed."}, "notes": ["The second relaxation and the linear response have no dispersion forces.", "The second relaxation has no spin–orbit coupling.", "It's in PBEsol since the DFT code's linear response in r²SCAN doesn't take spin–orbit coupling."], "caution": "Some of these results are doubtful; see the notes after them.", "values": {"resistivity_300K_microohm_cm": null}, "structure": {"origin_choice": 2, "cell": {"a": 3.794, "c": 4.768}, "sites": [["Sn", "2c", 0.25, 0.25, 0.2403], ["O", "2a", 0.75, 0.25, 0]], "relaxed_in": "r²SCAN+rVV10", "starting_structure": "a measured one from the Crystallography Open Database"}, "ground_state": {"method": "r²SCAN+rVV10", "program": "dft", "energy_above_hull_meV_per_atom": 39, "magnetic_order": "none"}, "notes_on_the_results": {"notes": ["No value is given. It is a semimetal or a poor metal, with a plasma energy of 0.6 eV in PBEsol, whose few carriers depend too much on the functional and the mesh.", "The run for the linear response has 3.8 times as many states at the Fermi level as the ground state's, so its coupling could be that of another state. Relaxed again, its volume is 0.2% larger. Its Fermi surface has features that are too fine for the mesh. The run's numbers follow all the same. They may be far off.", "The DFT code relaxed the crystal again in PBEsol, where its volume is 0.2% larger. Linear response gave its harmonic phonons and their coupling to the electrons, with spin–orbit coupling, on a mesh that stands for a supercell 14 Å wide. The electrons' smearing of 0.4 eV, with which the phonons were calculated, can hide a weak charge-density wave.", "By the Boltzmann equation, phonons give a perfect crystal 212 μΩ cm at 300 K, as the inverse of its mean conductivity. It is 170 in the plane of a and b, and 418 along c.", "Carriers, in PBEsol: a plasma energy of 0.56 eV, 0.08 states per eV per atom at the Fermi level, and a root mean square speed of 0.16 × 10⁶ m/s. The plasma energy is a root mean square over directions.", "Scattering: λ = 0.46, and λ_tr = 0.65 with each collision counted by how much it turns the current. Half of λ_tr comes from phonons under 9.0 meV. The lifetime, by Drude's formula, is 73.0 fs.", "In μΩ cm, the resistivity is 1207 λ_tr over the square of the plasma energy in eV, times 0.94 for how fully 300 K excites the phonons, and times 0.09 for the rest: the current favours the states that scatter least, and the bands change within kT of the Fermi level. With only the temperature and the phonons' excitation changed, as in Ziman's formula, it rises by 0.369% per K at 300 K, and falls to 35 μΩ cm at 77 K, where that formula errs high.", "The mean free path, weighted by the current, is 40.1 nm. A square wire 8 nm wide along a, the best of three directions at right angles, would have 630 μΩ cm, if its walls scatter every electron diffusely.", "By Drude's formula, the resistivity is scaled from the plasma energy on the Fermi surface's mesh to the converged one. The mean free path isn't scaled, and its change with the mesh isn't given. With an eighth of the points on the mesh for the Fermi surface, the resistivity comes out 93% higher, and changes by up to 105% along single directions, and the wire's differs by 3%. That is usually mostly the coarser mesh's own error, and no error bar. The density of states on the mesh for the Fermi surface is 74% above the converged one, so λ is probably about as much too high. A narrower mesh of phonons, which stands for a supercell 11 Å wide, gave no numbers. The usual correction of the interpolated phonons, from the Fermi surface's mesh, couldn't be had, so they are interpolated plainly, which can put λ a fifth or more off.", "The Fermi level lies on a narrow peak, where the density of states is 26% above its mean over about 0.2 eV either way. The smeared phonons don't feel that peak, and scattering would wash it out, so λ may be too high.", "The remaining notes are on the crystal's structure and ground state.", "Only estimates put some other structures of this formula higher, so one may still be lower. They rest partly on a stored DFT result in the DFT code's r²SCAN+rVV10, and partly on structures that a learned potential relaxed, and DFT didn't.", "The ground state's bands, in r²SCAN+rVV10, touch or overlap only slightly, and that functional can close a real gap."]}, "run_times": {"this_property": ["PBEsol single point (4 atoms, 150 k-points): 1 s on 4 vCPUs (AMD EPYC).", "PBEsol relaxation, 3 runs (4 atoms): from 6 s (256 k-points, 7 steps) to 24 s (3,042 k-points, 5 steps) on 4 vCPUs (AMD EPYC), summing to 39 s.", "PBEsol+SOC DFPT electron–phonon coupling with its ground state, Boltzmann resistivity and Eliashberg equations, stopped early after an imaginary phonon (4 atoms, 9×9×9 k-mesh, 3×3×3 q-mesh): 8.4 min on 60 vCPUs (AMD EPYC).", "PBEsol+SOC DFPT electron–phonon coupling with its ground state, Boltzmann resistivity and Eliashberg equations (4 atoms, 256 k-points, 32-point q-mesh, 10,976-point fine k- and q-mesh): 8.0 min on 60 vCPUs (AMD EPYC).", "Together these used 17 vCPU-hours."]}}